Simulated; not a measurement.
{"step": "CH2NH* → CH2N* + H*", "face": "Ni₂Al₃(10-11)", "about": "Part of a network of reactions for the thermal atomic layer deposition of Ni2Al3 on itself. The slab was cut from the crystal at rev-vdW-DF2's lattice (a = 4.023, c = 4.895 Å), and is 8.5 Å thick, with its lowest 56% of atoms held and Al outermost. In rev-vdW-DF2 it had the lowest surface energy of 27 endings of 9 low-index faces that aren't polar, each in its smallest cell, at chemical potentials midway between those of the film's equilibria with its two neighbouring solids. In rev-vdW-DF2's tests of this slab with Cl, CO and an adatom, a finer k-mesh than the energies' moved an energy of adsorption by up to 0.01 eV (0.9%), a wider cell (where the site was the same) by 0.01 eV (0.9%), and more held layers by 0.04 eV (2.9%), where the percentages are of those energies' mean size.", "method": "Plane-wave PAW DFT in our DFT code. rev-vdW-DF2 made the structures and vibrations, from starts that learned potentials proposed, and r²SCAN+rVV10, optB88-vdW and RPBE are single points on those structures. optB88-vdW is close kin to rev-vdW-DF2, so their agreement shows little, and RPBE has no dispersion, so it binds large fragments too weakly. A star marks what is adsorbed. Each fragment is alone in its cell on a clean face, where a film that grows is crowded and rough. Energies are electronic, with no zero-point energy unless they say so. The slab is Al60Ni30, with its lowest 50 atoms held, in a cell of 1.21 nm² by 25 Å, with a dipole correction. Its k-mesh is 2×2 shifted for structures and 3×3 for energies, which are extrapolated from a Gaussian smearing of 0.2 eV. Each energy had a search for lower electronic states. rev-vdW-DF2's also tested for a magnet, and the other methods have spin only where it found one. Wavenumbers are with the slab held still, so by the reduced mass the stretch of a bond to one of its atoms is too low, by up to about half where that atom is much the lighter. Reactants and products are each at their lowest found, and apart, from runs that aren't among those timed here. Free molecules and solids were relaxed in rev-vdW-DF2 too, in cells and meshes of their own, and each method has one cutoff for them and the slab. Atoms count as bonded within 1.22 times the sum of their covalent radii plus 0.1 Å, and hollows of different stacking aren't told apart.", "search": "The learned potential PET-MAD began 18 scans and 40 guesses with the bonds half made, and refined the lowest, which it also tried at 24 other places. Another learned potential climbed from 32 copies of the lowest tops. DFT tried 3 of the lowest paths, and a lower one may exist. Moves between sites and conformers are taken to be faster than the step. One calculator jumped between all these structures, which is the likely cause of any warning on its trajectory's energy.", "known_errors": ["Against 15 barriers of small molecules on Ru, Rh, Ir and NiAl, derived from measurements (three are those of functionals that match molecular beams, one of them RPBE), the mean absolute error was 0.41 eV (46% of the mean size) in rev-vdW-DF2, 0.50 (55%) in r²SCAN+rVV10, 0.35 (39%) in optB88-vdW and 0.16 (18%) in RPBE. On average rev-vdW-DF2 put the 7 from the gas 0.56 eV (77%) too low, the 5 splittings on the surface 0.29 eV (31%) too low and the 3 recombinations 0.28 eV (22%) too high. In rev-vdW-DF2, 29 differences between them of over 0.2 eV (0.87 on average) were 58% off, and 86% had the right sign. So rev-vdW-DF2 missed our pass mark (0.2 eV and 25%, with differences under 50% off and 85% right in sign). RPBE met it. Trends between faces are barely tested. No measured case had a halogen, a precursor or a large ligand, or was on Mo or a silicide.", "A random 162 steps were searched again on PET-MAD alone, about three times as hard and from another seed. In rev-vdW-DF2 its top was over 0.1 eV lower (about 14% of a typical barrier) in 24, and that much higher in 11. Only 10 of the lower ones were converged saddles that lead to the products, and those were at most 0.5 eV lower.", "As a test of the program alone, VASP made r²SCAN+rVV10 single points on the same structures for 1099 steps of smaller fragments without spin. Its barriers differed from our DFT code's by a mean 0.004 eV (0.6% of their mean size), and by at most 0.03."], "outcome": "The top is a saddle that was converged on DFT's forces, with a negative curvature along its mode. DFT relaxations from its two sides gave the structures before and after it. Those could stop at 0.05 eV/Å, so either may be a shelf and no true minimum.", "top_above_the_reactants_eV": {"rev-vdW-DF2": 1.59, "r²SCAN+rVV10": 1.7, "optB88-vdW": 1.6, "RPBE": 1.7, "range": "0.11 eV, 7% of their mean size (0.11 eV without RPBE)"}, "top_above_the_free_molecule_eV": {"rev-vdW-DF2": -1.03, "r²SCAN+rVV10": -1.1, "optB88-vdW": -1.08, "RPBE": -0.33, "range": "0.77 eV, 87% of their mean size (0.07 eV without RPBE)", "signs": "agree"}, "reaction_energy_eV": {"rev-vdW-DF2": -0.05, "r²SCAN+rVV10": -0.13, "optB88-vdW": -0.11, "RPBE": 0.08, "range": "0.21 eV, of values near zero (0.08 eV without RPBE)", "signs": "differ, but only by RPBE's"}, "rates": {"about": "By transition-state theory, at kT/h over the highest in free energy of the top and the two sides, with no tunnelling, diffusion or count of equivalent paths. Where two fragments meet, a constant is per site, and is to be multiplied by both coverages. The adsorbate's atoms vibrate harmonically on a rigid slab, with imaginary modes and those under 50 cm⁻¹ raised to that, which understates the entropy of what is loosely bound.", "°C": [200, 300, 400], "forward": {"rev-vdW-DF2_zero_point_change_to_the_top_eV": -0.2, "rev-vdW-DF2_prefactor_over_the_top_at_300_°C_per_s": "1.2e+13", "log10_rate_constant_per_s": {"rev-vdW-DF2": [-1.9, 0.8, 2.7], "r²SCAN+rVV10": [-3.0, -0.1, 1.9], "optB88-vdW": [-1.9, 0.8, 2.7], "RPBE": [-3.0, -0.2, 1.9], "range": [1.1, 1.0, 0.8], "range_without_RPBE": [1.1, 0.9, 0.8]}}, "backward": {"rev-vdW-DF2_zero_point_change_to_the_top_eV": -0.03, "rev-vdW-DF2_prefactor_over_the_top_at_300_°C_per_s": "7.5e+12", "log10_rate_constant_per_s": {"rev-vdW-DF2": [-4.3, -1.3, 0.8], "r²SCAN+rVV10": [-6.3, -2.9, -0.5], "optB88-vdW": [-5.0, -1.9, 0.3], "RPBE": [-4.0, -1.1, 1.0], "range": [2.3, 1.8, 1.5], "range_without_RPBE": [2.0, 1.6, 1.3]}}, "from_the_gas": {"about": "Of an ideal gas that is trapped at every collision, and then either leaves or takes this step, on 15 sites a nm².", "collisions_per_site_and_s_at_10_Pa": [15000.0, 14000.0, 13000.0], "log10_chance_per_collision": {"rev-vdW-DF2": [0.0, 0.0, 0.0], "r²SCAN+rVV10": [0.0, 0.0, 0.0], "optB88-vdW": [0.0, 0.0, 0.0], "RPBE": [-0.3, -0.8, -1.2], "range": [0.3, 0.8, 1.2], "range_without_RPBE": [0.0, 0.0, 0.0]}}}, "in_rev-vdW-DF2": {"apart": {"CH2NH*": "C to 1 Al; N to 2 Al", "CH2N*": "C to 1 Al; N to 4 Al", "H*": "H to 1 Al"}, "along_the_path": {"before": {"eV_against_the_top_on_the_structures_mesh": -0.65, "parting_N4–H5_Å": 1.04, "bonded": "C to 1 Al; N to 3 Al"}, "top": {"eV_against_the_top_on_the_structures_mesh": 0.0, "parting_N4–H5_Å": 1.47, "bonded": "C to 1 Al; N to 3 Al; H to 1 Al"}, "after": {"eV_against_the_top_on_the_structures_mesh": -1.62, "parting_N4–H5_Å": 2.89, "bonded": "C to 1 Al; N to 4 Al; H to 1 Al"}}, "at_the_top": {"bonds_to_the_slab_Å": {"C1–Al(s)": [2.0], "N4–Al(s)": [1.98, 1.98, 2.29], "H5–Al(s)": [1.75]}, "own_bonds_Å": {"C1–H2": 1.1, "C1–H3": 1.1, "C1–N4": 1.48}, "bader_charge_e": -2.23, "bader_charges_e": {"C1": -0.31, "H2": 0.01, "H3": 0.01, "N4": -1.61, "H5": -0.32}, "work_function_eV": {"clean": 3.87, "with_it": 3.94}, "largest_move_of_a_slab_atom_Å": 0.83, "wavenumbers_cm-1": "1344i 191 226 373 407 481 626 699 826 1057 1119 1360 1416 2945 3012", "structure_Å": "C1 0.00 0.00 1.97; H2 -0.80 0.43 2.59; H3 0.76 -0.50 2.59; N4 0.58 0.97 1.01; H5 1.27 2.13 1.60; Al(s) -0.52 -0.87 0.25; Al(s) -0.76 1.93 -0.09; Al(s) 2.06 0.25 -0.09; Al(s) 1.91 3.19 0.36"}}, "notes": ["No barrier was sought between the gas and its adsorbed state."], "notes_on_the_results": {"doubts": ["The top moves an atom of the slab by 0.83 Å, so it doesn't simply lie on the face as that was cut."]}, "run_times": ["a search for a fragment's poses with the learned potential PET-MAD (95 atoms): 218 s on 16 vCPUs (AMD EPYC).", "a search for a step's saddles with the learned potential PET-MAD (95 atoms): 1,100 s on 16 vCPUs (Intel Xeon).", "rev-vdW-DF2 search for a saddle and its ends in our DFT code, with the learned potential PET-MAD choosing the steps (95 atoms): 553 s on 16 vCPUs (AMD EPYC).", "rev-vdW-DF2 relaxation of a slab in our DFT code (90 atoms): 31 s on 16 vCPUs (AMD EPYC).", "rev-vdW-DF2 single point on a slab in our DFT code, with a search for lower electronic states, 3 runs (90 to 95 atoms): 43 to 650 s each on 16 vCPUs (Intel Xeon).", "r²SCAN+rVV10 single point on a slab in our DFT code, with a search for lower electronic states, 2 runs (90 to 95 atoms): 119 to 135 s each on 16 vCPUs (AMD EPYC).", "optB88-vdW single point on a slab in our DFT code, with a search for lower electronic states, 2 runs (90 to 95 atoms): 32 to 49 s each on 16 vCPUs (AMD EPYC).", "RPBE single point on a slab in our DFT code, with a search for lower electronic states, 2 runs (90 to 95 atoms): 42 to 44 s each on 16 vCPUs (AMD EPYC, Intel Xeon).", "searches for saddles and their ends with a learned potential, and not DFT (95 atoms): 8 s on one shared H100.", "rev-vdW-DF2 force constants of an adsorbate by finite differences in our DFT code (95 atoms): 387 s on 16 vCPUs (AMD EPYC)."]}